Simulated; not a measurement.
{"formula": "TaNb4Mn5", "space_group": "P4/mmm", "property": "relaxed structure and formation energy", "method": {"name": "r²SCAN", "program": "dft", "known_error": "On alloys and other crystals with few anions or none in our tests, it missed measured formation enthalpies by 0.05 eV per atom and volumes by 1.5% on average. Its competing phases and elements may have used any of our builds. Put on one zero, their energies agreed within 0.13 meV per atom in nine of ten, but about one magnetic run in fifty ended in another state."}, "notes": ["A learned potential took the relaxation's first steps, and DFT finished it. No distortion of lower symmetry was looked for, except any that an order of spins or orbitals brings, so the crystal may be unstable against one.", "In our tests the cohesive energies of 22 transition metals missed by 0.4 eV per atom on average, and a compound carries its elements' errors in proportion.", "The states at the Fermi level are averaged over about 0.1 eV.", "A label such as Nb1 counts that element's sites, in the structure's order.", "The formation energy is relative to bcc Ta, bcc Nb and antiferromagnetic δ-Mn (lower in r²SCAN than its usual form).", "Our list of phases has no other structure of this formula, so none was compared."], "values": {"formation_energy_eV_per_atom": -0.01, "energy_above_hull_meV_per_atom": 50, "cohesive_energy_eV_per_atom": 4.99, "band_gap_eV": 0.0, "states_at_fermi_level_per_eV_per_atom": 0.29, "unenhanced_sommerfeld_coefficient_mJ_per_K2_per_mol_of_atoms": 0.68, "density_g_per_cm3": 9.68, "volume_Å3_per_atom": 14.19, "magnetic_order": "none", "formation_energy_with_spin_orbit_eV_per_atom": -0.014, "band_gap_with_spin_orbit_eV": 0.0, "states_at_fermi_level_with_spin_orbit_per_eV_per_atom": 0.29, "dimensions_of_bonding": 3, "is_polar": false, "nearest_neighbours_Å": {"Nb–Mn": 2.64, "Ta–Mn": 2.64}, "neighbours": {"Ta": "8 Mn at 2.64 Å, 2 Nb at 3.05 Å and 4 Ta at 3.05 Å", "Nb1": "8 Mn at 2.64 Å, 1 Ta at 3.05 Å and 5 Nb at 3.05 Å", "Nb2": "8 Mn at 2.64 Å and 6 Nb at 3.05 Å", "Mn1": "8 Nb at 2.64 Å and 6 Mn at 3.05 Å", "Mn2": "4 Ta at 2.64 Å, 4 Nb at 2.64 Å and 6 Mn (1 at 3.04 and 5 at 3.05 Å)", "Mn3": "8 Nb at 2.64 Å and 6 Mn at 3.05 Å"}, "lowest_mixture_of_other_formulas": [{"formula": "NbMn2", "space_group": "P6_3/mmc", "share_of_atoms": 0.6, "formation_energy_eV_per_atom": -0.055, "structure_is_from": "the Materials Project"}, {"formula": "TaMn", "space_group": "Pm-3m", "share_of_atoms": 0.2, "formation_energy_eV_per_atom": -0.131, "structure_is_by_analogy": true}, {"formula": "Nb", "share_of_atoms": 0.2}], "energy_above_that_mixture_meV_per_atom": 50}, "structure": {"cell": {"a": 3.05, "c": 15.257}, "sites": [["Ta", "1a", 0, 0, 0], ["Nb", "2g", 0, 0, 0.1998], ["Nb", "2g", 0, 0, 0.3999], ["Mn", "1d", 0.5, 0.5, 0.5], ["Mn", "2h", 0.5, 0.5, 0.0997], ["Mn", "2h", 0.5, 0.5, 0.2999]], "relaxed_in": "r²SCAN", "before_relaxation": {"source": "a calculated one from the Alexandria database", "space_group": "P4/mmm", "cell": {"a": 3.068, "c": 15.345}, "sites": [["Ta", "1a", 0, 0, 0], ["Nb", "2g", 0, 0, 0.1998], ["Nb", "2g", 0, 0, 0.3999], ["Mn", "1d", 0.5, 0.5, 0.5], ["Mn", "2h", 0.5, 0.5, 0.0995], ["Mn", "2h", 0.5, 0.5, 0.2998]]}}, "notes_on_the_results": {"notes": ["The values with spin–orbit coupling rest on a further run, with no atom moved. All the others leave it out. The coupling's change in the states at the Fermi level is only rough, above all near a band's edge, since its tetrahedra aren't corrected for the bands' curvature.", "The hull is built from a list of measured and predicted phases of these elements, in the same method. Most of those were relaxed by a learned potential and then loosely by DFT, which in a few left the potential's cell as it was. Where a further search of such a phase's structure and magnetic order ended lower and lowers the hull, that result counts.", "The relaxed crystal is itself among the listed phases, one from Alexandria.", "No lower state came from starting with parallel or opposed spins.", "Its electrons could fill whole bands, but these overlap the next by at least 1.46 eV."]}, "run_times": {"relaxation_and_ground_state": ["The learned potential PET-OMat, first guess at the structure, which DFT may not use (10 atoms): 7 s on 4 vCPUs (AMD EPYC).", "r²SCAN single point, 12 runs (10 atoms): from 9 s (256 k-points, light settings) to 26 s (256 k-points, spin-polarised, light settings) on 4 vCPUs (AMD EPYC), summing to 3.4 min.", "r²SCAN single point, 7 runs (20 atoms, 128 k-points, spin-polarised, light settings): 10 to 20 s each on 16 vCPUs (AMD EPYC), summing to 1.7 min.", "r²SCAN relaxation (10 atoms, 288 k-points, 5 steps): 11 s on 16 vCPUs (AMD EPYC).", "r²SCAN single point (10 atoms, 256 k-points, spin-polarised, light settings): 47 s on 4 vCPUs (AMD EPYC).", "r²SCAN single point with band energies (10 atoms, 324 k-points, bands at 162 k-points): 8 s on 16 vCPUs (AMD EPYC).", "r²SCAN single point with density of states (10 atoms, 162 k-points, 1,296-point k-mesh for the density of states): 21 s on 4 vCPUs (AMD EPYC).", "r²SCAN+SOC single point with density of states (10 atoms, 162 k-points, 1,296-point k-mesh for the density of states): 22 s on 16 vCPUs (AMD EPYC).", "Together these used 57 vCPU-minutes."]}}